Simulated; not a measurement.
{"formula": "InSb", "space_group": "F-43m", "property": "a dopant's or impurity's charge states, levels and formation energy", "of": {"defect": "interstitial O"}, "series": ["Guests between the atoms in InSb (F-43m)", "O between the atoms in different crystals"], "results": {"r²SCAN+rVV10": {"method": {"name": "r²SCAN+rVV10 supercell at one k-point, searched from several starting structures in PBEsol, corrected for its size, and set against HSE06's band edges, with the energies of the states that are stable or nearly so from a larger supercell of 128 atoms at four k-points", "program": "VASP 6.6.1 for the supercells and the alignment of the band edges, and our DFT code for the host's permittivities, gap in HSE06 and competing phases, with our own scripts for the search, the relaxations and the size correction", "known_error": "As it's run here, against 10 measured levels of interstitials (all in Si or Ge), this method was 0.08 eV off on average, or 7% of the gap (18% at worst), where guessing mid-gap is 27% off. Any that it didn't find in the gap (2) count as at its edge. That passed our mark. For impurities of all sorts it missed our pass mark in Ge, since it lacked over a fifth of the levels and it often mistook the change from one guest to another: 29 levels were 24% of the gap off on average, and mostly too high. The tests of the method as it's run here weren't blind: the calculation, and our rules for which values count, were refined after results on those cases had been seen, though nothing was fitted to them. Formation energies were checked only for 8 interstitial 3d metals in Si, and were 0.43 eV (16%) from measured ones on average, and mostly too low.", "formation_energies": "They are VASP's, all raised by 0.09 eV, which is our DFT code's difference from it on single points at a charge of 0, each with its own elements. That is because VASP's PAW files here are lighter."}, "values": {"host_band_gap_in_HSE06_eV": 0.36, "stable_charges": [0], "further_charges_may_be_stable": true, "transition_levels": [], "formation_energy_with_fermi_level_at_valence_band_top_eV": {"0": 1.88}, "formation_energy_with_fermi_level_in_mid_gap_eV": 1.88, "growth_for_these_energies": {"favours_the_defect": "most", "chemical_potentials_from_elements_at_0_K_eV": {"O": -2.92}, "in_equilibrium_with": ["elemental Sb", "solid In₂O₃ from the Materials Project"]}}, "bader_charges": {"method": "Bader's partition of r²SCAN+rVV10's density in our DFT code, on VASP's structures and spins, in units of e. They are usually much smaller than formal charges.", "by_the_cell's_charge": {"0": {"guest": -1.23, "nearest_neighbours": [{"element": "In", "count": 1, "mean_charge": 0.84, "in_the_perfect_crystal": 0.53}, {"element": "Sb", "count": 1, "mean_charge": 0.32, "in_the_perfect_crystal": -0.53}]}}}, "second_code": {"method": "Our DFT code repeated the stable states in r²SCAN+rVV10 as single points on VASP's structures and spins, with its own PAW files and its own energies of the elements. It then searched each for a lower electronic state, with the spin free and the atoms held. The structures, the band edges, any change in a larger supercell and any hydrogen-like estimate are taken from the first calculation, so those aren't checked.", "formation_energy_from_the_elements_in_mid_gap": {"VASP_eV": -1.12, "dft_eV": -1.03, "difference_as_percent": 7.7}, "search_by_charge": {"0": "It found no state more than 0.05 eV lower."}}}, "HSE06": {"method": {"name": "HSE06 supercell at one k-point, with the atoms relaxed from where r²SCAN+rVV10 left them after a search in PBEsol, and corrected for its size, with r²SCAN+rVV10's changes of energy in a larger supercell of 128 atoms at four k-points", "program": "Our DFT code, after the semilocal runs in VASP 6.6.1, with our own scripts for the search, the relaxations and the size correction", "known_error": "As it's run here, against 9 measured levels of interstitials (all in Si or Ge), this method was 0.13 eV off on average, or 12% of the gap (28% at worst), where guessing mid-gap is 26% off. Any that it didn't find in the gap (2) count as at its edge. That missed our pass mark, since it lacked over a fifth of the levels. It gave no value for 1 more. For impurities of all sorts it missed our pass mark in Ge, since it lacked over a fifth of the levels and it often mistook the change from one guest to another: 30 levels were 24% of the gap off on average, and mostly too high. The tests of the method as it's run here weren't blind: the calculation, and our rules for which values count, were refined after results on those cases had been seen, though nothing was fitted to them."}, "values": {"host_band_gap_eV": 0.36, "stable_charges": [0], "further_charges_may_be_stable": true, "transition_levels": []}, "second_code": {"method": "For a random sample, VASP repeated this study in HSE06 with its own PAW files, from the same structures of r²SCAN's, which it relaxed. It shares the host's gap, the step from the supercell's k-point to the valence-band top, the permittivity and r²SCAN's changes in a larger supercell. It tried only the spins that r²SCAN had, and made no search for a lower state.", "formation_energy_from_the_elements_in_mid_gap": {"dft_eV": -0.7, "VASP_eV": -0.81, "difference_as_percent": -15.3}, "result": "Neither code has a settled deep level."}}, "DD-RSH-CAM": {"method": {"name": "DD-RSH-CAM supercell at one k-point, with the atoms relaxed from where r²SCAN+rVV10 left them after a search in PBEsol, and corrected for its size, with r²SCAN+rVV10's changes of energy in a larger supercell of 128 atoms at four k-points", "program": "Our DFT code, after the semilocal runs in VASP 6.6.1, with our own scripts for the search, the relaxations and the size correction", "known_error": "As it's run here, against 9 measured levels of interstitials (all in Si or Ge), this method was 0.23 eV off on average, or 20% of the gap (54% at worst), and mostly too high, where guessing mid-gap is 26% off. Any that it didn't find in the gap (2) count as at its edge. That missed our pass mark, since it lacked over a fifth of the levels. It gave no value for 1 more. For impurities of all sorts it missed our pass mark in Ge, since it lacked over a fifth of the levels and it often mistook the change from one guest to another: 30 levels were 23% of the gap off on average, and mostly too high. The tests of the method as it's run here weren't blind: the calculation, and our rules for which values count, were refined after results on those cases had been seen, though nothing was fitted to them."}, "values": {"host_band_gap_eV": 0.44, "stable_charges": [0], "further_charges_may_be_stable": true, "transition_levels": []}, "second_code": {"method": "For a random sample, VASP repeated this study in DD-RSH-CAM with its own PAW files, from the same structures of r²SCAN's, with the atoms held. It shares the host's gap before the atoms relax, the step from the supercell's k-point to the valence-band top, the permittivity and r²SCAN's changes in a larger supercell. It tried only the spins that r²SCAN had, and made no search for a lower state.", "no_value": "Its levels aren't settled, since not every run finished soundly."}}}, "agreement": "The functionals r²SCAN+rVV10, HSE06 and DD-RSH-CAM agree that this defect stays neutral, with no donor or acceptor level. Further charges may be stable in each. These results aren't independent: the hybrids start from r²SCAN+rVV10's structures and spins, or from each other's, and try no other charge, and r²SCAN+rVV10 takes HSE06's band edges.", "formation_energy_from_the_elements_in_mid_gap": {"about": "The guest comes from its element at 0 K, and any atom that it replaces returns to its own, so no compound limits their chemical potentials. The Fermi level is in the middle of HSE06's gap, and each method has its own lowest charge there. The elements have r²SCAN's structures and magnetic orders in each method, but for weak moments and moves worth under 0.05 eV, and any change that r²SCAN found in a larger supercell is added in each. Unless it's noted otherwise, the r²SCAN and rev-vdW-DF2 values are VASP's, shifted by our DFT code's difference from it on single points in r²SCAN. The HSE06 value comes from the same code and supercells as its levels, with no dispersion forces. The rev-vdW-DF2 value comes from single points in VASP on r²SCAN's structures and spins, at each charge within 0.5 eV of the lowest in r²SCAN. HSE06's and rev-vdW-DF2's formation energies haven't been checked against measurements.", "r²SCAN+rVV10": {"program": "VASP, shifted towards our DFT code", "charge": 0, "energy_eV": -1.03}, "HSE06": {"program": "our DFT code", "charge": 0, "energy_eV": -0.7, "by_charge_with_fermi_level_at_valence_band_top_eV": {"0": -0.7}}, "rev-vdW-DF2": {"program": "VASP, shifted towards our DFT code", "charge": 0, "energy_eV": -1.04}, "agreement": {"on_the_sign": "they agree", "spread_eV": 0.34, "spread_as_percent_of_the_mean_size": 37}}, "explaining_quantities": {"about": "These are for the first supercell, and the charges that came out stable, except those whose energy is only an estimate. Each functional relaxes from the last one's structure, and stops once it's predicted to gain under 8 meV more (16 in r²SCAN, after its first step), so distances may be a few hundredths of an Å off its own minimum, or still the last one's. One k-point can split bonds that should be equal, by as much as 6% for a soft centre in a narrow gap, and so a splitting of that size doesn't show a real distortion. A guest's move off its site may be false too. Orbitals are Kohn–Sham ones at the supercell's one k-point, which misses the band edges, and count from that functional's own valence-band top with no correction for the cell's charge, so they aren't transition levels. The nearest atoms needn't all be bonded.", "host_band_edges_on_r²SCAN+rVV10's_structure_with_the_mean_potentials_aligned": {"r²SCAN+rVV10": {"valence_band_top_eV": 0.0, "conduction_band_bottom_eV": 0.11}, "HSE06": {"valence_band_top_eV": -0.2, "conduction_band_bottom_eV": 0.16}}, "host_static_permittivity_in_HSE06_principal_values": [16.0, 16.0, 16.0], "r²SCAN+rVV10": {"moments_and_shares": "within VASP's atomic spheres", "by_charge": {"0": {"nearest_atoms_Å": {"Sb": [1.95, 3.2], "In": [2.07, 3.31]}, "largest_move_of_a_host_atom_Å": 0.43, "the_cell's_moment_μB": 0, "highest_filled_orbital": {"eV": -0.18, "percent_on_the_guest": 1}, "lowest_empty_orbital": {"eV": 1.24, "percent_on_the_guest": 0}}}}, "HSE06": {"moments_and_shares": "Hirshfeld's and Voronoi's, in our DFT code", "by_charge": {"0": {"nearest_atoms_Å": {"Sb": [1.92, 3.27], "In": [2.02, 3.33]}, "largest_move_of_a_host_atom_Å": 0.42, "the_cell's_moment_μB": 0, "highest_filled_orbital": {"eV": -0.23, "percent_on_the_guest": 1}, "lowest_empty_orbital": {"eV": 1.59, "percent_on_the_guest": 0}}}}, "DD-RSH-CAM": {"moments_and_shares": "Hirshfeld's and Voronoi's, in our DFT code", "by_charge": {"0": {"nearest_atoms_Å": {"Sb": [1.9, 3.27], "In": [2.0, 3.34]}, "largest_move_of_a_host_atom_Å": 0.4, "the_cell's_moment_μB": 0, "highest_filled_orbital": {"eV": -0.22, "percent_on_the_guest": 1}, "lowest_empty_orbital": {"eV": 1.6, "percent_on_the_guest": 0}}}}}, "structure": {"host": {"relaxed_in": "r²SCAN+rVV10", "relaxed_by": "our DFT code", "cell": {"a": 6.521}, "sites": [["In", "4a", 0, 0, 0], ["Sb", "4c", 0.25, 0.25, 0.25]], "starting_structure": "a measured one from the Crystallography Open Database"}, "defect_in_r²SCAN+rVV10": {"supercell_vectors_Å": [[9.781, 0.0, -9.781], [0.0, 9.781, -9.781], [9.781, 9.781, 0.0]], "the_16_nearest_atoms_from_the_guest_by_charge_Å": {"0": [["Sb", -1.06, -0.42, 1.59], ["In", 1.03, 1.74, -0.44], ["Sb", 2.55, -0.06, -1.93], ["In", -2.69, -1.94, -0.1], ["In", 0.81, -1.79, 3.17], ["In", 0.75, -1.69, -3.33], ["Sb", -0.87, 3.23, -1.82], ["Sb", -0.88, -3.36, -1.73], ["In", -2.41, 1.64, 2.98], ["Sb", 2.38, 3.11, 1.56], ["Sb", 2.41, -3.33, 1.44], ["In", 4.04, -1.68, -0.18], ["In", -2.44, 1.48, -3.36], ["Sb", -4.1, -0.14, -1.75], ["In", 0.77, -5.0, -0.14], ["Sb", -0.83, -0.1, -5.04]]}}}, "notes": {"on all the methods": ["Charges from 0 to −2 were calculated, in a supercell of 54 atoms whose images lie 13.8 Å apart. There, at one mean-value k-point, away from Γ, VASP relaxed 24 defect structures with PBEsol, and then, with r²SCAN+rVV10, the best at each charge that the defect held. A relaxation stops, often at its first step in the second functional, once it is predicted to gain under 4 meV more in the first or 8 meV in the second (16 after its first step), and that gain is counted. One that runs out of steps may have up to 50 meV left. The size correction (after Kumagai and Oba) uses a static permittivity of 16.0, from our DFT code's perturbation theory with HSE06. That permittivity may not be converged. Of the structures in PBEsol, 12 began from random places, at a charge of 0. Where PBEsol left other forms near the best there, the lowest few were relaxed in r²SCAN+rVV10 too. Last, one in PBEsol began from the best structure of a nearby charge. That stage found no clearly lower state that is counted. Since the first supercell's size can decide between close structures, three more of them, at a charge of 0, were relaxed in r²SCAN+rVV10 in a larger one too. No clearly lower state came of that.", "No run was made at a positive charge, since the search stops where PBEsol shows no level of the defect's own for more holes, so such a state isn't ruled out.", "Only its likeliest places and some random ones were calculated, so a lower one may have been missed.", "A guest that takes a host atom's site, and leaves that atom between the others, can count as this defect too, but the search often misses such forms. The values aren't compared with those of the two as separate defects, which may cost less.", "Only the nearest neighbours are listed, so longer bonds may be left out.", "Every value leaves out spin–orbit coupling.", "The host was relaxed with its symmetry kept. On a coarser k-mesh that both codes took, VASP's gap with the supercell's PAW files differs from our DFT code's in HSE06 by +0.021 eV (+5.8%), and in DD-RSH-CAM by +0.098 eV (+22.5%). The conduction-band bottom is set by our DFT code's gap, so depths below it from VASP's cells would change by as much against VASP's own.", "DD-RSH-CAM's share of exact exchange comes from the electronic permittivity in HSE06, since r²SCAN nearly closes the gap, and wasn't made self-consistent. Fitted to the screening in the random-phase approximation on r²SCAN's bands, its inverse range is 1.12 Å⁻¹.", "Spin–orbit coupling closes the host's gap in r²SCAN, or nearly does, and may invert its bands, so that gap's change may understate how far the edges move.", "The search can still miss a lower structure. In 91 settled defects of a random sample, twelve further random starting structures at each charge that they held lowered the least energy at some Fermi level by over 0.1 eV in 11, in r²SCAN's first supercell. The median of those falls was 0.4 eV (17% of the gap), and the largest 1.9 eV. Counting unstable charges too, 27 of 424 states fell by over 0.1 eV. This record's values include no such further random structures.", "To scale any error here, 0.1 eV is 28% of this crystal's gap in HSE06. The tests and other runs of ours that the methods' notes cite mostly used earlier builds of the programs."], "on r²SCAN+rVV10": ["Aligned by the mean electrostatic potential, HSE06's valence-band top lies 0.20 eV below r²SCAN+rVV10's, and its conduction-band bottom 0.05 eV above r²SCAN+rVV10's, whose gap is 0.11 eV with the supercell's settings. Spin–orbit coupling is left out, and may narrow that gap by up to a few tenths of an eV. Unless it is said below, a deep level stays put while those edges move, so its depth changes by that edge's shift.", "With r²SCAN+rVV10, VASP also relaxed the states that are stable or nearly so in a larger supercell, of 128 atoms whose images lie 18.4 Å apart, and corrected them likewise. That changed their energies by +0.30 eV at 0. In that cell they and the perfect crystal were last relaxed with four k-points in place of one, which by itself changed their energies by up to 0.13 eV. The results include those changes, while the structures are the first cell's. Any other charge takes the change of the nearest one that was repeated. Counting from the valence-band top, the first cell alone gave no level in the gap. A still larger cell might move the formation energy by up to as much again, either way.", "The defect is neutral at every Fermi level, with no level in the gap.", "At a charge of 0, it has 1 Sb at 1.95 Å and 1 In at 2.07 Å.", "From its element at 0 K, whatever else that would form, it costs 2.92 eV less.", "With the Fermi level at the valence-band top, the formation energy is 3.62 eV at a charge of −2. By these runs that charge is never stable, and in a larger cell the defect may not keep it.", "O₂ is taken as no richer than at 1000 K and 1 bar, and all else is at 0 K.", "The chemical potentials rest on energies at 0 K in r²SCAN+rVV10, by our DFT code, of the elements, the host and any competing phases, each relaxed within its symmetry and searched for lower magnetic states in small cells. Those phases were picked from lists of known and predicted crystals by earlier calculations and learned potentials' estimates, so one may have been missed. Unmeasured cells that seem to be only the host with a little of the guest weren't counted."], "on HSE06": ["Our DFT code then relaxed the perfect cell and two of the defect's structures in HSE06, on the same lattice but without dispersion forces. The perfect cell's atoms hardly moved. The valence-band top is the perfect cell's highest level, moved by HSE06's step from its k-point to the true top, and the gap of 0.4 eV is HSE06's by our DFT code. Spin–orbit coupling is left out, and may narrow that gap by up to a few tenths of an eV.", "At each structure's end our DFT code searched for a lower electronic state, with the net spin free. The atoms were held in that search, so it can miss a state that is lower only once they have moved. For the states that count it found none more than 0.03 eV lower.", "With r²SCAN+rVV10, VASP also relaxed the states that are stable or nearly so in a larger supercell, of 128 atoms whose images lie 18.4 Å apart, and corrected them likewise. That changed their energies by +0.30 eV at 0. In that cell they and the perfect crystal were last relaxed with four k-points in place of one, which by itself changed their energies by up to 0.13 eV. HSE06 wasn't run in that cell, and its energies at those charges are given the same changes. Any other charge takes the change of the nearest one that was repeated.", "The defect is neutral at every Fermi level, with no level found in the gap. No positive state was found to be stable in the gap. No negative state was found to be stable in the gap.", "Counting from the valence-band top, the study from r²SCAN+rVV10's energies, in the same gap, has no level in the gap.", "At a charge of 0, it has 1 Sb at 1.92 Å and 1 In at 2.02 Å.", "The defect's own relaxation in HSE06 gained 0.05 eV at 0 and 0.00 eV at −2."], "on DD-RSH-CAM": ["Our DFT code then relaxed the perfect cell and two of the defect's structures in DD-RSH-CAM, on the same lattice but without dispersion forces. The perfect cell's atoms hardly moved. The valence-band top is the perfect cell's highest level, moved by DD-RSH-CAM's step from its k-point to the true top, and the gap of 0.4 eV is DD-RSH-CAM's by our DFT code. Spin–orbit coupling is left out, and may narrow that gap by up to a few tenths of an eV. DD-RSH-CAM's share of exact exchange falls from 100% at short range to 7% at long range, which is the inverse of the crystal's electronic permittivity, and is half way between at 0.4 Å.", "At each structure's end our DFT code searched for a lower electronic state, with the net spin free. The atoms were held in that search, so it can miss a state that is lower only once they have moved. For the states that count it found none more than 0.03 eV lower.", "With r²SCAN+rVV10, VASP also relaxed the states that are stable or nearly so in a larger supercell, of 128 atoms whose images lie 18.4 Å apart, and corrected them likewise. That changed their energies by +0.30 eV at 0. In that cell they and the perfect crystal were last relaxed with four k-points in place of one, which by itself changed their energies by up to 0.13 eV. DD-RSH-CAM wasn't run in that cell, and its energies at those charges are given the same changes. Any other charge takes the change of the nearest one that was repeated.", "The defect is neutral at every Fermi level, with no level found in the gap. No positive state was found to be stable in the gap. No negative state was found to be stable in the gap.", "Counting from the valence-band top, the study from r²SCAN+rVV10's energies, in HSE06's gap of 0.4 eV, has no level in the gap.", "At a charge of 0, it has 1 Sb at 1.90 Å and 1 In at 2.00 Å.", "The defect's own relaxation in DD-RSH-CAM gained 0.07 eV at 0 and 0.02 eV at −2."]}, "run_times": ["HSE06 single point, with a search for lower states, in our DFT code (54 atoms): 614 s on 8 vCPUs (AMD EPYC).", "HSE06 relaxation, with a search for lower states, in our DFT code, 3 runs (54 to 55 atoms): 314 to 653 s each on 8 vCPUs (AMD EPYC).", "HSE06 band edges of the host in our DFT code (2 atoms): 11 s on 16 vCPUs (Intel Xeon).", "DD-RSH-CAM single point, with a search for lower states, in our DFT code (54 atoms): 809 s on 8 vCPUs (AMD EPYC).", "DD-RSH-CAM relaxation, with a search for lower states, in our DFT code, 3 runs (54 to 55 atoms): 375 to 1,110 s each on 8 vCPUs (AMD EPYC, Intel Xeon).", "DD-RSH-CAM band edges of the host in our DFT code (2 atoms): 16 s on 16 vCPUs (Intel Xeon).", "HSE06 single point of a reference in our DFT code (2 atoms): 10 s on 8 vCPUs (AMD EPYC).", "r²SCAN+rVV10 single point, with a search for lower states, in our DFT code, 2 runs (54 to 55 atoms): 225 to 292 s each on 8 vCPUs (Intel Xeon).", "r²SCAN+rVV10 single point of a reference in our DFT code (2 atoms): 19 s on 8 vCPUs (AMD EPYC)."]}